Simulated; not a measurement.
{"formula": "CuIrF6", "space_group": "P-1", "property": "refractive index and optical absorption", "method": {"name": "r²SCAN by independent particles, moved to HSE06's gap, without excitons, local fields, phonons or spin–orbit coupling", "program": "dft", "known_error": "We have no test on magnets, and in our tests on 54 other crystals with direct gaps over 1.2 eV, it missed the refractive index measured below the gap by 3% on average."}, "notes": ["Spin–orbit coupling, which is left out, may change the gap and this spectrum.", "The onsets share the error of HSE06's gap. In our tests on 44 magnetic insulators of 3d metals, HSE06 missed the measured gap, mostly an edge of absorption, by 0.7 eV on average, and was usually too wide.", "Coordinates of k are in the reciprocal axes of the conventional cell.", "The remaining notes are on the crystal's structure and ground state.", "The ground state's two gaps alone don't show whether spin–orbit coupling has inverted the bands.", "The magnetic orders were compared without spin–orbit coupling, which is strong on Ir, and can change which is lowest.", "r²SCAN can choose the wrong magnetic order, or give one to a crystal that really has none."], "caution": "Some of these results are doubtful; see the notes after them.", "values": {"refractive_index_at_long_wavelengths": 2.21, "electronic_permittivity": 4.88, "refractive_index_at_589_nm": 3.48, "refractive_index_at_589_nm_by_polarisation": {"at 39° from a": 2.75, "at 40° from c": 3.06, "nearly perpendicular to the ac plane": 4.4}, "birefringence_at_long_wavelengths": 0.276, "birefringence_at_589_nm": 1.645, "abbe_number": null, "onset_of_direct_absorption_at_1_per_μm_eV": 2.11, "onset_above_band_gap_eV": 0.05, "onset_of_direct_absorption_at_10_per_μm_eV": 2.17, "direct_absorption_at_589_nm_per_μm": 0, "efficiency_of_an_ideal_solar_cell_0.5_μm_thick_by_direct_absorption_percent": 19.8}, "structure": {"cell": {"a": 4.848, "b": 4.959, "c": 5.358, "alpha": 62.77, "beta": 88.93, "gamma": 61.37}, "sites": [["Cu", "1a", 0, 0, 0], ["Ir", "1f", 0.5, 0, 0.5], ["F", "2i", 0.1099, 0.1411, 0.2586], ["F", "2i", 0.2461, 0.1533, 0.7529], ["F", "2i", 0.4194, 0.4725, 0.2614]], "relaxed_in": "r²SCAN", "starting_structure": "a calculated one, made by putting other elements into a structure from the Materials Project or the Crystallography Open Database and relaxing it with the learned potential PET-OMat"}, "ground_state": {"method": "r²SCAN", "program": "dft", "energy_above_hull_meV_per_atom": 0, "magnetic_order": "ferromagnetic"}, "notes_on_the_results": {"notes": ["Every transition is moved up by 1.77 eV, which makes the least direct gap 2.11 eV, as in HSE06. The band gap in HSE06 is 2.06 eV, and without phonons nothing is absorbed between the two.", "The transition across r²SCAN's least direct gap, at a point near k = (0.33, 0.33, −0.33), is weak: its Kane energy 2|p|²/m is 0.03 eV, as a mean over polarisations. No transition at that point up to 3.0 eV higher has a mean Kane energy of 1 eV. But absorption is strong just above that gap, so the transition across the least direct gap doesn't describe the edge.", "The polarisations' onsets lie close together: their spread, from where one reaches 1 per μm to where all do, is 0.04 eV.", "Up to 9 eV, the mean ε₂, smoothed, has peaks of 10 at 2.6 eV, 0.47 at 3.7 eV, 0.37 at 4.5 eV and 2.7 at 6.1 eV.", "The mean index rises by 0.3834 from 656 to 486 nm, for an Abbe number of 6.5, which doesn't count, since the crystal absorbs at or near those wavelengths.", "Sunlight (AM1.5G) offers 13.3 mA/cm² above the band gap of 2.06 eV, of which a film 500 nm thick on a mirror, with no reflection at its front, absorbs 12.2 by direct transitions. With only the radiative loss of a perfect absorber with that gap, a film's efficiency would be 19.8%. That is as uncertain as the absorption near the edge.", "The shift exceeds the gap that it corrects, so the strength of the absorption near the edge is uncertain. Where that absorption is strong, the index is uncertain too, even at long wavelengths. In a magnet one shift for all transitions is crude, and those within an ion's own shell, which colour many such crystals, are missing. If p, d or f levels of Ir form a band edge, spin–orbit coupling mixes them, which can brighten a weak or forbidden transition, though not one that parity forbids.", "The remaining notes are on the crystal's structure and ground state.", "The crystal's relaxation began in space group R-3 with 8 atoms in the primitive cell, and didn't keep that symmetry.", "Without a U, the gap in r²SCAN of a compound with moments on an open d shell can be several times too narrow."]}, "run_times": {"this_property": ["HSE06 single point with band energies (8 atoms, 80 k-points, bands at 10 k-points, spin-polarised): 30 s on 16 vCPUs (AMD EPYC).", "r²SCAN single point with independent-particle optics, 2 runs (8 atoms, 448 k-points, spin-polarised): 38 s (1 k-point for the optics, 15 empty bands) and 2.9 min (28 empty bands) on 16 vCPUs (AMD EPYC).", "Together these used 64 vCPU-minutes."]}}